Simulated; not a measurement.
{"material": "amorphous SiO₂/largely crystalline HfO₂ with an oxide layer of 75% Eu and 25% La", "family": "dipole layers between amorphous silica and largely crystalline hafnia", "design": {"dopant": "Eu", "codopant": "La", "share": 25}, "added_cations_1e14_per_cm2": {"Eu": 5.44, "La": 1.81}, "method": "Learned potentials made this structure. NEP89 quenched the two films, and PET-MAD relaxed them, and then, with every mass set to 25 u, melted the middle of the stack at 5000 K, held it at 3200 K for 4.5 ps, cooled it to 1400 K in 9 ps and then to 100 K, and relaxed it. r²SCAN in VASP at 420 eV (PAW, Γ point, dipole correction) then relaxed it for up to 12 steps, towards 0.12 eV/Å. Atoms tagged 0 stayed where the potentials put them, and those tagged 2 moved as one body. A threshold shift is the vacuum step of a blank, which is the same stack with a layer of HfO₂, less this stack's. The learned potential is poor for open 4f shells, so it melted Y in place of Eu, and only the DFT relaxation tells the two apart. There Eu is trivalent, with its 4f electrons held in the core, so their levels are left out of the gap. Our DFT code has no PAW file of Eu, Gd or Yb with 4f in the core, so VASP calculated these cells. The undoped ones are our DFT code's.", "check_against_measurements": "This method missed its check: for six elements, differences between mean shifts were 0.32 V off, where 0.25 was allowed and predicting no change gives 0.44. That supports a large change's direction, and not its size. The other quantities are unchecked. No measured shift was compared for Eu.", "limits": "There is no silicon channel, gate metal or fixed charge, and the layer was put at the interface by hand. The potentials have no explicit long-range electrostatics. PET-MAD's energies favour large dipoles more than r²SCAN's do, so it probably exaggerates differences between layers. The slab's free faces can set its gap. The melt's height is fixed by an assumed volume for each oxide, which the added thickness mostly repeats.", "note": "This is one small glass. Its step scatters from glass to glass by 0.6 to 1.2 V, depending on the layer, so only the mean of many is a prediction. A state's shares are of its weight inside VASP's PAW spheres, and another division would give other shares.", "zero_of_the_shifts": "The blank only adds HfO₂ to HfO₂, which should shift nothing, yet its vacuum step lies 0.26 ± 0.05 V from that of the stack with no layer, for an unknown cause. So the zero of these shifts is unsure by about that much, and those from the blank were mostly more negative than the measured ones.", "threshold_shift_of_all_cells_V": {"mean": -0.453, "standard_error": 0.068, "cells": 128, "mean_from_the_stack_with_no_layer": -0.188}, "r2SCAN": {"vacuum_step_hafnia_less_silica_eV": -2.341, "slab_gap_eV": 3.705, "highest_filled_state_shares": {"O": 0.94, "Si": 0.01, "Hf": 0.0, "Eu": 0.05, "La": 0.0}, "lowest_empty_state_shares": {"O": 0.14, "Si": 0.0, "Hf": 0.86, "Eu": 0.0, "La": 0.0}, "threshold_shift_V": 1.365, "largest_force_left_eV_per_angstrom": 0.267, "dopants": {"Eu": {"effective_coordination_number": 5.31, "oxygen_bond_angstrom": 2.318, "share_of_its_oxygens_on_Si": 0.5, "share_of_its_oxygens_on_Hf": 0.42}, "La": {"effective_coordination_number": 5.3, "oxygen_bond_angstrom": 2.412, "share_of_its_oxygens_on_Si": 0.3, "share_of_its_oxygens_on_Hf": 0.5}}, "Si_O_Si_bridges": 43, "oxygens_on_one_Si": 10, "O_O_bonds": 0}, "structure_from_the_learned_potentials": {"cell_angstrom": [10.5, 10.5, 30.0], "elements": "O O O O O O Si O Si Si Si O O O O O Si Si Si O O O O O O Si Si Si O O O Si O O O O Si O O O O Si O O O O Si Si O O Si Si O O Si O O O O O Si Si Si Si O O O Si O O O Si O O Hf O O Hf O Hf O O O Hf O Hf O O O O Hf O Hf Hf Hf Hf O O O O O O Hf O O O Hf O Hf O O O O Hf O O Hf Hf O O O Hf O O Hf O Hf O O O Hf Hf O O O Hf Hf O O O O Hf O O Eu O O O O Eu La O O O O La Eu O O Eu O Eu O Eu", "tags": "10111001101101000101001001100010000101111001000010001111001111100101010121112212222122111221211121121122211112112222121221122112211122122111222111111111111111111111", "positions_angstrom": [[7.936, 2.655, 10.057], [5.072, 6.774, 6.737], [5.077, 6.656, 10.301], [8.82, 5.55, 12.772], [1.4, 6.166, 12.85], [7.881, 7.636, 6.4], [1.552, 8.604, 6.743], [5.938, 9.041, 10.846], [4.432, 5.19, 9.979], [4.148, 9.952, 6.575], [6.65, 10.46, 11.176], [3.482, 4.854, 11.199], [2.979, 3.093, 6.644], [3.155, 2.436, 12.931], [3.766, 5.393, 8.467], [9.77, 1.144, 8.832], [4.413, 2.364, 6.876], [5.904, 0.377, 13.801], [8.202, 1.289, 9.236], [5.649, 4.04, 9.991], [1.189, 4.68, 8.226], [5.832, 3.13, 6.568], [1.924, 0.264, 12.574], [2.469, 7.542, 7.607], [9.342, 5.638, 5.679], [1.214, 6.963, 11.47], [3.341, 0.956, 12.21], [9.357, 4.074, 6.126], [6.7, 7.83, 8.592], [0.802, 9.751, 7.606], [1.404, 6.394, 9.986], [0.252, 5.694, 9.087], [4.373, 0.968, 6.028], [9.897, 6.681, 8.087], [2.63, 5.498, 6.144], [7.607, 6.884, 10.819], [3.447, 0.871, 9.029], [5.916, 1.422, 10.926], [0.539, 10.069, 10.346], [2.864, 1.256, 15.337], [10.068, 7.312, 11.467], [7.42, 2.819, 6.848], [1.883, 1.278, 8.846], [2.274, 3.946, 14.909], [0.444, 3.66, 6.038], [4.423, 2.023, 8.464], [1.805, 4.212, 6.769], [0.62, 0.262, 8.845], [7.096, 10.485, 12.74], [3.784, 10.035, 8.168], [9.432, 7.019, 6.547], [6.34, 7.835, 7.014], [4.523, 0.166, 12.949], [9.617, 5.135, 10.132], [6.339, 7.617, 10.147], [3.754, 6.651, 14.853], [8.34, 2.939, 5.44], [7.462, 1.465, 7.781], [6.88, 3.466, 12.298], [3.534, 0.762, 10.629], [2.278, 2.423, 14.379], [8.937, 6.089, 11.276], [6.594, 3.444, 13.889], [3.541, 6.37, 7.192], [8.438, 3.956, 7.524], [7.86, 10.478, 10.096], [2.795, 9.296, 5.87], [6.529, 2.954, 10.81], [5.598, 9.187, 6.45], [1.986, 8.371, 11.596], [0.24, 7.899, 6.003], [0.993, 9.639, 11.851], [7.716, 3.114, 22.542], [6.631, 8.704, 19.837], [2.0, 6.663, 20.335], [8.543, 6.59, 18.705], [7.715, 10.115, 22.543], [3.877, 1.36, 23.039], [9.047, 10.312, 18.707], [1.212, 6.609, 24.134], [7.759, 1.362, 24.499], [10.244, 6.611, 22.741], [10.243, 3.111, 22.742], [7.605, 2.865, 20.518], [2.506, 4.86, 24.51], [1.212, 3.109, 24.135], [3.696, 8.293, 20.882], [9.154, 4.622, 17.154], [1.252, 1.046, 19.831], [7.759, 4.861, 24.498], [6.466, 3.108, 24.129], [3.517, 4.812, 20.834], [9.129, 4.86, 23.027], [2.117, 3.158, 20.383], [4.869, 1.584, 19.266], [8.036, 10.091, 20.344], [0.066, 1.36, 24.555], [1.236, 8.489, 20.198], [5.981, 3.458, 19.51], [5.319, 1.359, 24.56], [3.562, 1.444, 20.934], [5.564, 4.643, 14.241], [1.212, 10.108, 24.135], [0.065, 4.861, 24.556], [2.465, 6.613, 22.553], [6.518, 1.081, 20.322], [9.333, 6.745, 16.781], [5.57, 1.56, 17.427], [4.848, 8.138, 19.129], [10.242, 10.109, 22.744], [0.122, 5.838, 15.417], [4.999, 8.122, 17.18], [4.99, 10.109, 22.747], [6.466, 6.608, 24.128], [2.506, 1.363, 24.512], [5.319, 8.358, 24.56], [9.964, 4.856, 19.081], [9.129, 1.36, 23.027], [9.029, 1.404, 20.921], [2.464, 3.114, 22.552], [7.716, 6.613, 22.542], [4.597, 4.887, 18.992], [0.934, 4.961, 20.679], [2.507, 8.362, 24.509], [3.878, 8.359, 23.038], [8.903, 8.348, 20.968], [7.634, 6.854, 20.393], [5.319, 4.859, 24.56], [7.758, 8.361, 24.497], [8.567, 4.837, 20.741], [2.417, 10.039, 20.443], [10.121, 1.482, 18.583], [0.065, 8.358, 24.557], [4.99, 3.109, 22.747], [0.678, 3.272, 18.896], [6.466, 10.108, 24.129], [9.13, 8.359, 23.027], [3.974, 10.156, 18.947], [7.941, 6.918, 15.442], [5.614, 4.962, 17.224], [4.99, 6.608, 22.746], [3.877, 4.859, 23.039], [2.464, 10.116, 22.553], [3.347, 6.578, 18.763], [9.82, 7.208, 13.817], [8.531, 2.812, 18.76], [0.69, 2.12, 14.132], [3.469, 3.122, 18.862], [5.968, 1.953, 14.246], [4.275, 10.333, 16.433], [2.163, 7.071, 16.42], [2.397, 9.267, 16.321], [10.482, 9.31, 13.092], [0.666, 6.298, 18.41], [7.862, 3.49, 14.944], [0.707, 10.418, 15.22], [10.14, 3.694, 15.275], [10.235, 1.68, 16.66], [5.769, 6.332, 19.821], [5.751, 6.557, 15.634], [5.836, 9.907, 15.051], [3.373, 5.078, 13.347], [10.341, 8.284, 15.953], [7.051, 3.295, 17.048]]}, "structure_after_r2SCAN": {"cell_angstrom": [10.5, 10.5, 30.0], "elements": "O O O O O O Si O Si Si Si O O O O O Si Si Si O O O O O O Si Si Si O O O Si O O O O Si O O O O Si O O O O Si Si O O Si Si O O Si O O O O O Si Si Si Si O O O Si O O O Si O O Hf O O Hf O Hf O O O Hf O Hf O O O O Hf O Hf Hf Hf Hf O O O O O O Hf O O O Hf O Hf O O O O Hf O O Hf Hf O O O Hf O O Hf O Hf O O O Hf Hf O O O Hf Hf O O O O Hf O O Eu O O O O Eu La O O O O La Eu O O Eu O Eu O Eu", "tags": "10111001101101000101001001100010000101111001000010001111001111100101010121112212222122111221211121121122211112112222121221122112211122122111222111111111111111111111", "positions_angstrom": [[7.92, 2.638, 10.091], [5.072, 6.774, 6.737], [5.052, 6.636, 10.314], [8.781, 5.48, 12.746], [1.316, 6.131, 12.835], [7.881, 7.636, 6.4], [1.552, 8.604, 6.743], [5.924, 9.017, 10.839], [4.421, 5.168, 9.96], [4.148, 9.952, 6.575], [6.626, 10.444, 11.145], [3.462, 4.784, 11.155], [2.979, 3.093, 6.644], [3.085, 2.437, 12.937], [3.766, 5.393, 8.467], [9.77, 1.144, 8.832], [4.413, 2.364, 6.876], [5.858, 0.32, 13.798], [8.202, 1.289, 9.236], [5.647, 4.032, 9.936], [1.189, 4.68, 8.226], [5.832, 3.13, 6.568], [1.87, 0.269, 12.565], [2.469, 7.542, 7.607], [9.342, 5.638, 5.679], [1.143, 6.963, 11.478], [3.285, 0.954, 12.21], [9.357, 4.074, 6.126], [6.7, 7.83, 8.592], [0.802, 9.751, 7.606], [1.381, 6.41, 9.996], [0.252, 5.694, 9.087], [4.373, 0.968, 6.028], [9.897, 6.681, 8.087], [2.63, 5.498, 6.144], [7.568, 6.837, 10.819], [3.447, 0.871, 9.029], [5.884, 1.396, 10.891], [0.518, 10.056, 10.334], [2.686, 1.283, 15.324], [9.998, 7.298, 11.445], [7.42, 2.819, 6.848], [1.883, 1.278, 8.846], [2.121, 3.947, 14.895], [0.444, 3.66, 6.038], [4.423, 2.023, 8.464], [1.805, 4.212, 6.769], [0.62, 0.262, 8.845], [7.048, 10.477, 12.723], [3.784, 10.035, 8.168], [9.432, 7.019, 6.547], [6.34, 7.835, 7.014], [4.454, 0.164, 12.981], [9.614, 5.11, 10.116], [6.316, 7.591, 10.137], [3.62, 6.74, 14.786], [8.34, 2.939, 5.44], [7.462, 1.465, 7.781], [6.71, 3.457, 12.289], [3.52, 0.759, 10.636], [2.135, 2.431, 14.34], [8.904, 6.04, 11.253], [6.496, 3.398, 13.881], [3.541, 6.37, 7.192], [8.438, 3.956, 7.524], [7.852, 10.471, 10.088], [2.795, 9.296, 5.87], [6.479, 2.935, 10.778], [5.598, 9.187, 6.45], [1.912, 8.368, 11.642], [0.24, 7.899, 6.003], [0.933, 9.653, 11.849], [7.273, 3.181, 22.489], [6.291, 8.749, 19.74], [1.608, 6.715, 20.26], [8.213, 6.635, 18.674], [7.272, 10.182, 22.489], [3.434, 1.427, 22.986], [8.587, 10.438, 18.648], [0.769, 6.676, 24.081], [7.316, 1.429, 24.446], [9.801, 6.678, 22.687], [9.8, 3.178, 22.689], [7.227, 2.924, 20.467], [2.063, 4.927, 24.457], [0.769, 3.176, 24.082], [3.31, 8.364, 20.858], [8.948, 4.712, 17.132], [0.866, 1.056, 19.761], [7.316, 4.929, 24.444], [6.023, 3.176, 24.076], [3.11, 4.892, 20.797], [8.686, 4.927, 22.974], [1.756, 3.24, 20.345], [4.488, 1.668, 19.235], [7.634, 10.159, 20.297], [-0.377, 1.427, 24.502], [0.879, 8.552, 20.158], [5.569, 3.526, 19.571], [4.877, 1.426, 24.507], [3.159, 1.524, 20.892], [5.476, 4.559, 14.373], [0.769, 10.176, 24.082], [-0.378, 4.928, 24.503], [2.023, 6.68, 22.5], [6.138, 1.146, 20.272], [9.18, 6.814, 16.815], [5.239, 1.659, 17.431], [4.482, 8.198, 19.144], [9.799, 10.176, 22.69], [0.013, 5.932, 15.467], [4.732, 8.181, 17.212], [4.547, 10.177, 22.694], [6.023, 6.676, 24.075], [2.064, 1.43, 24.458], [4.876, 8.426, 24.507], [9.604, 4.912, 19.088], [8.686, 1.427, 22.974], [8.63, 1.463, 20.89], [2.021, 3.181, 22.498], [7.274, 6.68, 22.489], [4.256, 4.96, 18.978], [0.547, 5.03, 20.667], [2.064, 8.429, 24.456], [3.436, 8.426, 22.984], [8.5, 8.426, 20.93], [7.269, 6.925, 20.337], [4.876, 4.926, 24.507], [7.315, 8.428, 24.443], [8.182, 4.899, 20.714], [2.046, 10.1, 20.394], [9.757, 1.54, 18.56], [-0.378, 8.425, 24.504], [4.547, 3.176, 22.694], [0.292, 3.314, 18.935], [6.023, 10.175, 24.076], [8.687, 8.426, 22.973], [3.637, 10.216, 18.945], [7.833, 6.964, 15.415], [5.322, 5.077, 17.278], [4.548, 6.676, 22.692], [3.434, 4.926, 22.985], [2.021, 10.183, 22.5], [3.012, 6.641, 18.727], [9.639, 7.263, 13.821], [8.176, 2.912, 18.727], [0.561, 2.123, 14.058], [3.098, 3.212, 18.828], [5.922, 1.889, 14.285], [4.113, 10.36, 16.367], [1.991, 7.114, 16.346], [2.179, 9.304, 16.28], [10.379, 9.357, 13.062], [0.347, 6.364, 18.44], [7.787, 3.45, 14.887], [0.491, 10.474, 15.215], [10.016, 3.749, 15.227], [10.008, 1.715, 16.66], [5.396, 6.405, 19.848], [5.599, 6.714, 15.658], [5.804, 9.815, 15.03], [3.298, 5.066, 13.321], [10.154, 8.355, 15.975], [6.738, 3.37, 16.937]]}, "run_times": ["melt and quench of 2 cells with the learned potential PET-MAD, 64 runs (164 atoms): 1,841 to 7,386 s each on 4 vCPUs (AMD EPYC, Intel Xeon).", "r²SCAN relaxation in VASP, 128 runs (164 atoms): 1,684 to 7,032 s each on 16 vCPUs (AMD EPYC, Intel Xeon).", "HSE06 single point in VASP, 4 runs (164 atoms): 1,469 to 5,395 s each on 16 vCPUs (AMD EPYC, Intel Xeon)."]}